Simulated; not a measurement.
{"formula": "Tl2TiCl6", "space_group": "Fm-3m", "property": "band gap", "method": {"name": "HSE06, without phonons or spin–orbit coupling, but for the values that name the coupling", "program": "dft", "known_error": "We have no test on such crystals, and in our tests on other compounds of early transition metals HSE06 was usually wider than the measured gap, mostly an edge of absorption, by 0.4 to 1.0 eV."}, "notes": ["The change that spin–orbit coupling makes to the gap is from HSE06 made self-consistent with it.", "In our tests on five halides of Tl or Pb, HSE06's gap with the coupling was 0.4 to 1.0 eV narrower than the measured one."], "values": {"band_gap_eV": 3.0, "gap_type": "indirect", "valence_top_at": "X", "conduction_bottom_at": "Γ", "least_direct_gap_eV": 3.23, "least_direct_gap_at": "X", "band_gap_with_spin_orbit_eV": 2.97, "least_direct_gap_with_spin_orbit_eV": 3.22}, "structure": {"cell": {"a": 9.709}, "sites": [["Tl", "8c", 0.25, 0.25, 0.25], ["Ti", "4a", 0, 0, 0], ["Cl", "24e", 0.2412, 0, 0]], "relaxed_in": "r²SCAN+rVV10", "starting_structure": "a calculated one, made by putting other elements into a structure from the Materials Project or the Crystallography Open Database and relaxing it with the learned potential PET-OMat"}, "ground_state": {"method": "r²SCAN+rVV10", "program": "dft", "energy_above_hull_meV_per_atom": 0, "band_gap_eV": 2.2, "band_gap_with_spin_orbit_eV": 2.17, "magnetic_order": "none"}, "run_times": {"this_property": ["HSE06 single point, 2 runs (9 atoms): 5 s (16 k-points) and 7 s (4×4×4 k-mesh) on 16 vCPUs (AMD EPYC).", "HSE06+SOC single point (9 atoms, 16 k-points): 16 s on 16 vCPUs (AMD EPYC).", "Together these used 7.5 vCPU-minutes."]}}